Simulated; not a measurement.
{"formula": "Mg2OSe", "space_group": "Pmmn", "property": "self-trapping of a carrier as a small polaron", "of": {"carrier": "electron"}, "method": {"name": "r²SCAN supercell at one k-point, searched from several distortions in PBEsol, with the carrier's self-interaction avoided by taking its energy from an orbital of the distorted, neutral cell and its forces from a run with a twentieth of it", "program": "VASP 6.6.1, with our DFT code for the permittivities", "known_error": "In 34 cases in oxides and halides, of which only three were free holes, it agreed with measurement on whether a carrier traps itself."}, "notes": ["A starting distortion around a single atom was calculated for Mg, and for no other element.", "The remaining notes are on the crystal's structure and ground state.", "The gap in r²SCAN is typically 20 to 30% too narrow, by our tests."], "structure": {"origin_choice": 2, "cell": {"a": 3.684, "b": 4.047, "c": 8.092}, "sites": [["Mg", "2a", 0.25, 0.25, 0.1697], ["Mg", "2b", 0.25, 0.75, 0.4538], ["O", "2a", 0.25, 0.25, 0.4237], ["Se", "2a", 0.25, 0.25, 0.8339]], "relaxed_in": "r²SCAN", "starting_structure": "a calculated one from the Alexandria database"}, "values": {"trapping_energy_eV": 0.0}, "ground_state": {"method": "r²SCAN", "program": "our DFT code", "energy_above_hull_meV_per_atom": 71, "magnetic_order": "none"}, "notes_on_the_results": {"notes": ["The supercell has 64 atoms, and its images lie 10.9 Å apart. In that cell, at one mean-value k-point, away from Γ, VASP relaxed three starting distortions with PBEsol, in which none bound the electron, and then the likeliest of them with r²SCAN. In r²SCAN, at that k-point, the undistorted cell's lowest empty orbital is 48% on Mg, 37% on Se and 15% on O, counting only what lies within spheres about the atoms, which would miss much of it if it is s-like.", "No self-trapped electron was found. From the likeliest starting structure it spread too far to count as localised in both functionals, even when the forces that it exerts on the atoms were artificially increased. So the trapping energy is given as 0. A large polaron, wider than the cell, isn't ruled out."]}, "run_times": {"this_property": ["Our DFT code, r²SCAN single point (8 atoms, 72 k-points): 5 s on 4 vCPUs (Intel Xeon 6975P-C).", "Our DFT code, r²SCAN DFPT Γ-point phonons, permittivity and Born charges with their ground state (8 atoms, 72 k-points, 500-point k-mesh for the density and further k-points of its own for the field's response): 26 s on 16 vCPUs (AMD EPYC)."]}}